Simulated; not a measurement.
{"series": "Permittivity and gap: anatase TiO₂ with n times 1 Al for Ti and 1 P for Ti, in the lowest arrangement found, stress-free", "what_changes": "the share", "about": "These values are gathered from the members' own records, and the series may have further members that aren't given here. A pair of members is compared in the methods that have both. The methods disagree on it if two put it in opposite orders, each by more than any stated margin, and it's otherwise too close to tell if one is within that margin. Signs are counted likewise. A percentage is null where the mean size is within the margin. Agreement between methods doesn't show that they're right.", "quantities": [{"quantity": "1000 over the mean static permittivity", "methods_and_checks": [{"for": ["n = 0"], "about": "DFT in VASP at 0 K, in small ordered cells, from structures that the learned potential PET-MAD proposed. Each functional has its own relaxations. A ferroelectric cell's permittivity is that of one frozen domain. So a dopant or strain that makes it more polar can lower it here, and yet raise it at room temperature, by bringing the Curie point nearer. No such permittivity has a check against measurements. Of the checks against measurements that bear on such cells, r²SCAN+rVV10 passed 1 and missed 2, as the members' records say."}, {"for": ["n = 1 in 16 formula units, Ti₁₄AlPO₃₂", "n = 1 in 8 formula units, Ti₆AlPO₁₆"], "about": "DFT in VASP at 0 K, in small ordered cells, from structures that the learned potential PET-MAD proposed. Each functional has its own relaxations. A ferroelectric cell's permittivity is that of one frozen domain. So a dopant or strain that makes it more polar can lower it here, and yet raise it at room temperature, by bringing the Curie point nearer. No such permittivity has a check against measurements. Of the checks against measurements that bear on such cells, r²SCAN+rVV10 passed 1 and missed 3, as the members' records say. It missed the check of changes with doping and alloying. A doped cell is one arrangement in one shape of cell, either of which can decide the sign of a change."}], "members": [{"member": "n = 0", "r²SCAN+rVV10": 21.0, "PBEsol": 19.3, "LDA": 22.4}, {"member": "n = 1 in 16 formula units, Ti₁₄AlPO₃₂", "note": "As the cell repeats, its added Al and P atoms form endless rows of sites under 4 Å apart. By formal charges, its ions' shifts give a polarisation in µC/cm² of 10.7 in r²SCAN+rVV10, 10.5 in PBEsol and 10.4 in the LDA. Its own record lists a doubt.", "r²SCAN+rVV10": 28.5, "PBEsol": 26.5, "LDA": 29.8}, {"member": "n = 1 in 8 formula units, Ti₆AlPO₁₆", "note": "By formal charges, its ions' shifts give a polarisation in µC/cm² of 20 in r²SCAN+rVV10, 18.7 in PBEsol and 19.4 in the LDA. Its own record lists a doubt.", "r²SCAN+rVV10": 33.0, "PBEsol": 31.8, "LDA": 35.7}], "agreement": {"margin": 0.5, "all methods": {"on_each_member's_sign": {"agree": 3, "disagree": 0}, "on_each_pair's_order": {"agree": 3, "disagree": 0}}, "PBEsol against r²SCAN+rVV10": {"on_each_member's_sign": {"agree": 3, "disagree": 0}, "on_each_pair's_order": {"agree": 3, "disagree": 0}, "mean_difference": -1.63, "mean_absolute_difference_as_percent_of_the_mean_size": 5.9, "mean_absolute_difference_in_changes_between_members_as_percent_of_their_mean_size": 6.7}, "LDA against r²SCAN+rVV10": {"on_each_member's_sign": {"agree": 3, "disagree": 0}, "on_each_pair's_order": {"agree": 3, "disagree": 0}, "mean_difference": 1.8, "mean_absolute_difference_as_percent_of_the_mean_size": 6.5, "mean_absolute_difference_in_changes_between_members_as_percent_of_their_mean_size": 11.7}}}, {"quantity": "the permittivity between fields of ±1 MV/cm along the most polarisable axis", "methods_and_checks": [{"for": ["n = 0"], "about": "DFT in VASP at 0 K, in small ordered cells, from structures that the learned potential PET-MAD proposed. Each functional has its own relaxations. Of the checks against measurements that bear on such cells, r²SCAN+rVV10 passed none and missed 1, as the members' records say."}, {"for": ["n = 1 in 16 formula units, Ti₁₄AlPO₃₂", "n = 1 in 8 formula units, Ti₆AlPO₁₆"], "about": "DFT in VASP at 0 K, in small ordered cells, from structures that the learned potential PET-MAD proposed. Each functional has its own relaxations. Of the checks against measurements that bear on such cells, r²SCAN+rVV10 passed none and missed 1, as the members' records say. A doped cell is one arrangement in one shape of cell, either of which can decide the sign of a change."}], "members": [{"member": "n = 0", "r²SCAN+rVV10": 57.3, "PBEsol": 62.6, "LDA": 53.1}, {"member": "n = 1 in 16 formula units, Ti₁₄AlPO₃₂", "note": "As the cell repeats, its added Al and P atoms form endless rows of sites under 4 Å apart. Its own record lists a doubt.", "r²SCAN+rVV10": 43.4, "PBEsol": 46.8, "LDA": 39.0}, {"member": "n = 1 in 8 formula units, Ti₆AlPO₁₆", "note": "Its own record lists a doubt.", "r²SCAN+rVV10": 41.4, "PBEsol": 41.8, "LDA": 35.4}], "agreement": {"margin": 1.6, "all methods": {"on_each_member's_sign": {"agree": 3, "disagree": 0}, "on_each_pair's_order": {"agree": 3, "disagree": 0}}, "PBEsol against r²SCAN+rVV10": {"on_each_member's_sign": {"agree": 3, "disagree": 0}, "on_each_pair's_order": {"agree": 3, "disagree": 0}, "mean_difference": 3.03, "mean_absolute_difference_as_percent_of_the_mean_size": 6.4, "mean_absolute_difference_in_changes_between_members_as_percent_of_their_mean_size": 30.8}, "LDA against r²SCAN+rVV10": {"on_each_member's_sign": {"agree": 3, "disagree": 0}, "on_each_pair's_order": {"agree": 3, "disagree": 0}, "mean_difference": -4.87, "mean_absolute_difference_as_percent_of_the_mean_size": 10.3, "mean_absolute_difference_in_changes_between_members_as_percent_of_their_mean_size": 11.3}}}, {"quantity": "the gap, in eV", "methods_and_checks": [{"for": ["n = 0"], "about": "DFT in VASP at 0 K, in small ordered cells, from structures that the learned potential PET-MAD proposed. Each functional has its own relaxations, but for the hybrids and any G₀W₀, which are on the r²SCAN+rVV10 structures. Of the checks against measurements that bear on such cells, HSE06 passed 1 and missed none, as the members' records say."}, {"for": ["n = 1 in 16 formula units, Ti₁₄AlPO₃₂", "n = 1 in 8 formula units, Ti₆AlPO₁₆"], "about": "DFT in VASP at 0 K, in small ordered cells, from structures that the learned potential PET-MAD proposed. Each functional has its own relaxations, but for the hybrids and any G₀W₀, which are on the r²SCAN+rVV10 structures. Of the checks against measurements that bear on such cells, HSE06 passed 1 and missed none, as the members' records say. A doped cell is one arrangement in one shape of cell, either of which can decide the sign of a change."}], "members": [{"member": "n = 0", "r²SCAN+rVV10": 2.55, "PBEsol": 2.14, "LDA": 2.11, "HSE06": 3.69, "dielectric-dependent hybrid": 3.5, "G₀W₀": 3.91}, {"member": "n = 1 in 16 formula units, Ti₁₄AlPO₃₂", "note": "As the cell repeats, its added Al and P atoms form endless rows of sites under 4 Å apart. Its own record lists a doubt.", "r²SCAN+rVV10": 2.51, "PBEsol": 2.12, "LDA": 2.09, "HSE06": 3.66, "dielectric-dependent hybrid": 3.63}, {"member": "n = 1 in 8 formula units, Ti₆AlPO₁₆", "note": "Its own record lists a doubt.", "r²SCAN+rVV10": 2.49, "PBEsol": 2.1, "LDA": 2.07, "HSE06": 3.62, "dielectric-dependent hybrid": 3.77}], "agreement": {"margin": 0.02, "all methods": {"on_each_member's_sign": {"agree": 3, "disagree": 0}, "on_each_pair's_order": {"agree": 0, "disagree": 3}}, "PBEsol against r²SCAN+rVV10": {"on_each_member's_sign": {"agree": 3, "disagree": 0}, "on_each_pair's_order": {"agree": 1, "disagree": 0, "too_close_to_tell": 2}, "mean_difference": -0.397, "mean_absolute_difference_as_percent_of_the_mean_size": 15.8, "mean_absolute_difference_in_changes_between_members_as_percent_of_their_mean_size": 33.3}, "LDA against r²SCAN+rVV10": {"on_each_member's_sign": {"agree": 3, "disagree": 0}, "on_each_pair's_order": {"agree": 1, "disagree": 0, "too_close_to_tell": 2}, "mean_difference": -0.427, "mean_absolute_difference_as_percent_of_the_mean_size": 17.0, "mean_absolute_difference_in_changes_between_members_as_percent_of_their_mean_size": 33.3}, "HSE06 against r²SCAN+rVV10": {"on_each_member's_sign": {"agree": 3, "disagree": 0}, "on_each_pair's_order": {"agree": 2, "disagree": 0, "too_close_to_tell": 1}, "mean_difference": 1.14, "mean_absolute_difference_as_percent_of_the_mean_size": 45.3, "mean_absolute_difference_in_changes_between_members_as_percent_of_their_mean_size": 33.3}, "dielectric-dependent hybrid against r²SCAN+rVV10": {"on_each_member's_sign": {"agree": 3, "disagree": 0}, "on_each_pair's_order": {"agree": 0, "disagree": 2, "too_close_to_tell": 1}, "mean_difference": 1.12, "mean_absolute_difference_as_percent_of_the_mean_size": 44.4, "mean_absolute_difference_in_changes_between_members_as_percent_of_their_mean_size": 550.0}}}]}